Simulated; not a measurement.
{"formula": "CsRb2ZrCl8", "space_group": "P2/m", "property": "refractive index and optical absorption", "method": {"name": "r²SCAN+rVV10 by independent particles, moved to HSE06's gap, without excitons, local fields, phonons or spin–orbit coupling", "program": "dft", "known_error": "We have no test on magnets, and in our tests on 54 other crystals with direct gaps over 1.2 eV, it missed the refractive index measured below the gap by 3% on average."}, "notes": ["The onsets share the error of HSE06's gap. We have no test on such magnets, and in our tests on 44 magnetic insulators of 3d metals HSE06 missed the measured gap by 0.7 eV on average.", "The remaining notes are on the crystal's structure and ground state.", "r²SCAN+rVV10 can choose the wrong magnetic order, or give one to a crystal that really has none."], "caution": "Some of these results are doubtful; see the notes after them.", "structure": {"cell": {"a": 5.73, "b": 7.007, "c": 9.324, "beta": 107.1}, "sites": [["Cs", "1a", 0, 0, 0], ["Rb", "2n", 0.3571, 0.5, 0.689], ["Zr", "1c", 0, 0, 0.5], ["Cl", "2m", 0.3572, 0, 0.7286], ["Cl", "2n", 0.2315, 0.5, -0.0009], ["Cl", "4o", 0.1774, 0.2493, 0.3768]], "relaxed_in": "r²SCAN+rVV10", "starting_structure": "a calculated one from the Alexandria database"}, "values": {"refractive_index_at_long_wavelengths": 2.07, "electronic_permittivity": 4.49, "refractive_index_at_589_nm": 1.63, "refractive_index_at_589_nm_by_polarisation": {"along a": 1.38, "along b": 1.76, "perpendicular to the ab plane": 1.76}, "birefringence_at_long_wavelengths": 1.012, "birefringence_at_589_nm": 0.389, "abbe_number": null, "onset_of_direct_absorption_at_1_per_μm_eV": 1.82, "onset_above_band_gap_eV": 0.0, "onset_of_direct_absorption_at_10_per_μm_eV": 1.82, "direct_absorption_at_589_nm_per_μm": 26, "efficiency_of_an_ideal_solar_cell_0.5_μm_thick_by_direct_absorption_percent": 25.6}, "ground_state": {"method": "r²SCAN+rVV10", "program": "dft", "energy_above_hull_meV_per_atom": 48, "magnetic_order": "antiferromagnetic"}, "notes_on_the_results": {"notes": ["Every transition is moved up by 0.97 eV, which makes the least direct gap 1.82 eV, as in HSE06. That is also its band gap, to within 0.02 eV.", "The transition across r²SCAN+rVV10's least direct gap is allowed: its Kane energy 2|p|²/m is 2.66 eV, as a mean over polarisations.", "Some polarisation reaches 1 per μm at 1.82 eV, but from 3.29 to 4.36 eV none does, and only at 5.04 eV do they all. The first polarisation lies along a and the last at 37° from c, 70° apart. In between, the strongest absorption falls back to 0.30 per μm, at 3.40 eV.", "Up to 9 eV, the mean ε₂, smoothed by 0.1 eV, has peaks of 12 at 1.9 eV, 0.40 at 4.6 eV, 2.7 at 5.4 eV and 2.3 at 8.2 eV.", "Light of 589 nm lies above the direct gap, so the index there is the real part of a complex one, which we haven't tested and which can change fast with the wavelength. The mean index doesn't rise from 656 nm to 486, where it is 2.42 and 1.35, so it has no Abbe number.", "The mean indices, the absorption, its onsets and the efficiency are from n and k averaged over the three principal polarisations, whose permittivities are the eigenvalues of the complex tensor. The electronic permittivity is the mean of those eigenvalues in the static limit, and so needn't be the mean index squared. At 589 nm the three polarisations have indices of 1.38, 1.76 and 1.76, and coefficients 4πk/λ of 78, under 0.01 and under 0.01 per μm. The onsets that are given for single polarisations are for linear ones, which needn't be these. Where the polarisations differ much, a real film or powder can be far from their mean, depending on its grains' size and orientation. For the first polarisation, ε₁ is negative, and a flat face would reflect 71% of the light, so the coefficient says how fast light dies away inside the crystal, and not how much of a beam is absorbed. Strong transitions at lower photon energies push at least one polarisation's ε₁ near or below zero there. Local fields and those transitions' lifetimes would move and weaken that resonance, so the values at this wavelength are only rough.", "Sunlight (AM1.5G) offers 19.3 mA/cm² above the band gap of 1.81 eV, of which a film 500 nm thick on a mirror, with no reflection at its front, absorbs 18.4. With only the radiative loss of a perfect absorber with that gap, a film's efficiency would be 25.6%. That is as uncertain as the absorption near the edge.", "The shift exceeds the gap that it corrects, so the strength of the absorption near the edge is uncertain. Where that absorption is strong, the index is uncertain too, even at long wavelengths. In a magnet one shift for all transitions is crude, and those within an ion's own shell, which colour many such crystals, are missing.", "The remaining notes are on the crystal's structure and ground state.", "Where a spin is spread over several atoms, as here, the gap in r²SCAN+rVV10 was typically about half of HSE06's in our tests."]}, "run_times": {"this_property": ["HSE06 single point with band energies (24 atoms, 12 k-points, bands at 9 k-points, spin-polarised): 1.9 min on 32 vCPUs (Intel Xeon).", "r²SCAN+rVV10 single point with independent-particle optics (24 atoms, 120 k-points, 60-point k-mesh for the optics, 230 bands, k·p interpolation between the k-points, spin-polarised): 3.2 min on 16 vCPUs (Intel Xeon).", "r²SCAN+rVV10 single point with independent-particle optics (24 atoms, 120 k-points, 1 k-point for the optics, 48 empty bands, spin-polarised): 58 s on 16 vCPUs (AMD EPYC).", "Together these used 2.2 vCPU-hours."]}}